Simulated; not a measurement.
{"formula": "Mn2Ni5Ge", "space_group": "Pbam", "property": "relaxed structure and formation energy", "method": {"name": "r²SCAN", "program": "dft", "known_error": "On magnetic metals in our tests, it missed measured formation enthalpies by 0.08 eV per atom and volumes by 2% on average. Its competing phases and elements may have used any of our builds. Put on one zero, their energies agreed within 0.13 meV per atom in nine of ten, but about one magnetic run in fifty ended in another state."}, "notes": ["A learned potential took the relaxation's first steps, and DFT finished it. No distortion of lower symmetry was looked for, except any that an order of spins or orbitals brings, so the crystal may be unstable against one.", "The hull is built from a list of measured and predicted phases of these elements, in the same method. Most of those were relaxed by a learned potential and then loosely by DFT, which in a few left the potential's cell as it was.", "In our tests the cohesive energies of 22 transition metals missed by 0.4 eV per atom on average, and a compound carries its elements' errors in proportion.", "The states at the Fermi level are averaged over about 0.1 eV.", "A label such as Ni1 counts that element's sites, in the structure's order.", "The formation energy is relative to antiferromagnetic δ-Mn (lower in r²SCAN than its usual form), ferromagnetic fcc Ni and diamond Ge.", "Our list of phases has no other structure of this formula, so none was compared.", "r²SCAN can give a metal moments that are too large, or that the real one lacks, and can choose the wrong order."], "values": {"formation_energy_eV_per_atom": -0.269, "energy_above_hull_meV_per_atom": 0, "cohesive_energy_eV_per_atom": 4.47, "band_gap_eV": 0.0, "states_at_fermi_level_per_eV_per_atom": 0.37, "unenhanced_sommerfeld_coefficient_mJ_per_K2_per_mol_of_atoms": 0.87, "density_g_per_cm3": 8.5, "volume_Å3_per_atom": 11.63, "magnetic_order": "ferromagnetic", "kind_of_order_is_decided_in_this_method": true, "net_moment_μB_per_formula_unit": 10.27, "dimensions_of_bonding": 3, "is_polar": false, "nearest_neighbours_Å": {"Ni–Ge": 2.44, "Mn–Ni": 2.47}, "neighbours": {"Mn": "10 Ni at 2.47 to 2.57 Å and 2 Ge at 2.73 Å [cuboctahedron]", "Ni1": "2 Ge at 2.51 Å, 4 Mn at 2.52 Å and 6 Ni (2 at 2.52 and 4 at 2.62 Å) [cuboctahedron]", "Ni2": "2 Ge at 2.44 Å, 4 Mn at 2.47 to 2.57 Å and 6 Ni (2 at 2.59 and 4 at 2.62 Å) [cuboctahedron]", "Ni3": "1 Ge at 2.49 Å, 4 Mn (2 at 2.51 and 2 at 2.52 Å) and 7 Ni at 2.51 to 2.62 Å [cuboctahedron]", "Ge": "8 Ni (4 at 2.44, 2 at 2.49 and 2 at 2.51 Å) and 4 Mn at 2.73 Å [cuboctahedron]"}, "shortest_distances_of_other_pairs_Å": {"Mn–Mn": 3.4, "Ge–Ge": 3.71}, "lowest_mixture_of_other_formulas": [{"formula": "Ni3Ge", "space_group": "Pm-3m", "share_of_atoms": 0.5, "formation_energy_eV_per_atom": -0.244, "structure_is_from": "the Materials Project"}, {"formula": "MnNi", "space_group": "Pm-3m", "share_of_atoms": 0.5, "formation_energy_eV_per_atom": -0.292, "structure_is_from": "the Materials Project"}], "energy_above_that_mixture_meV_per_atom": -1}, "structure": {"cell": {"a": 5.03, "b": 9.98, "c": 3.705}, "sites": [["Mn", "4g", 0.2057, 0.1354, 0], ["Ni", "2b", 0, 0, 0.5], ["Ni", "4g", 0.2148, 0.3833, 0], ["Ni", "4h", 0.0441, 0.7487, 0.5], ["Ge", "2d", 0, 0.5, 0.5]], "relaxed_in": "r²SCAN", "before_relaxation": {"source": "a calculated one from the Alexandria database", "space_group": "Pbam", "cell": {"a": 5.077, "b": 10.064, "c": 3.716}, "sites": [["Mn", "4g", 0.209, 0.1349, 0], ["Ni", "2b", 0, 0, 0.5], ["Ni", "4g", 0.2177, 0.3825, 0], ["Ni", "4h", 0.0407, 0.7489, 0.5], ["Ge", "2d", 0, 0.5, 0.5]]}}, "notes_on_the_results": {"notes": ["The relaxed crystal is itself among the listed phases, one from Alexandria."]}, "run_times": {"relaxation_and_ground_state": ["The learned potential PET-OMat, first guess at the structure, which DFT may not use (16 atoms): 7 s on 4 vCPUs (Intel Xeon).", "r²SCAN single point, 8 runs (spin-polarised): from 12 s (16 atoms, 60 k-points) to 4.0 min (16 atoms, 504 k-points) on 4 vCPUs, summing to 15 min.", "r²SCAN single point, 9 runs (spin-polarised): from 10 s (16 atoms, 240 k-points, light settings) to 85 s (32 atoms, 112 k-points, light settings) on 16 vCPUs, summing to 4.7 min.", "r²SCAN single point (32 atoms, 112 k-points, spin-polarised, light settings): 4 s on one H100 GPU.", "r²SCAN relaxation (16 atoms, 216 k-points, spin-polarised, 6 steps): 5 s on one H100 GPU.", "r²SCAN relaxation (16 atoms, 504 k-points, spin-polarised, 4 steps): 44 s on 16 vCPUs (AMD EPYC).", "r²SCAN relaxation (16 atoms, 210 k-points, spin-polarised, 5 steps): 1.8 min on 4 vCPUs (AMD EPYC 9R45).", "r²SCAN single point (16 atoms, 240 k-points, spin-polarised, light settings): 22 s on 16 vCPUs (AMD EPYC).", "r²SCAN single point with band energies (16 atoms, 504 k-points, bands at 228 k-points, spin-polarised): 59 s on 16 vCPUs (AMD EPYC).", "Together these used 2.9 vCPU-hours and 8 s of an H100."]}}